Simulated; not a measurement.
{"film": "Rh", "face": "Rh(111)", "precursor": "Rh(acac)3", "co_reactants": ["Al(CH3)3"], "abbreviations": {"Hacac": "acetylacetone (enol), C5H8O2", "acac": "acetylacetonate, C5H7O2"}, "about": "A calculated cycle of thermal atomic layer deposition (ALD), in growth on one face of the film itself, so it says nothing of nucleation on another material. Its values are calculated, and use a measurement only where they say so. The precursor and the process may never have been tried, and volatility wasn't calculated. * marks an adsorbed species, (g) a gas and (s) a solid. Formulas show which atoms are joined, and no multiple bonds.", "caveat": "In rev-vdW-DF2's tests of this slab with Cl, CO and an adatom, a finer k-mesh than the energies' moved an energy of adsorption by up to 0.01 eV (0.6%), a wider cell (where the site was the same) by 0.04 eV (2.1%), and more held layers by 0.06 eV (3.0%), where the percentages are of those energies' mean size. The clean slab has no moment in rev-vdW-DF2, but r²SCAN+rVV10 has a magnetic state that is 3 meV an atom lower, which isn't used.", "series": ["Thermal ALD on Rh(111) with Al(CH3)3, in which the metal's precursor changes", "Thermal ALD on Rh(111) from Rh(acac)3, in which the co-reactant changes", "Thermal ALD from Rh(acac)3 and Al(CH3)3, in which the film or its face changes"], "conditions": "Rh(acac)3 at 10 Pa for 2 s, then Al(CH3)3 at 100 Pa for 10 s, each followed by 5 s in vacuum. Single Al(CH3)3 units are in equilibrium with larger molecules, which are taken to land as such units with no barrier.", "method": {"slab": "The slab was cut from the crystal at rev-vdW-DF2's lattice (a = 3.811 Å), and is 6.6 Å thick, with its lowest 50% of atoms held.", "dft": "Plane-wave PAW DFT in our DFT code. Each adsorbed fragment and each step was calculated alone on a slab about 11 to 14 Å wide. Learned potentials proposed poses and paths, and rev-vdW-DF2 gave the structures and the adsorbates' harmonic vibrations. r²SCAN+rVV10, optB88-vdW and RPBE are single points on those. optB88-vdW is close kin to rev-vdW-DF2, so their agreement shows little. RPBE has no dispersion, and can leave a molecule unbound on those structures, which acts as a false barrier to its landing, so its kinetics means little for bulky precursors. r²SCAN+rVV10 would make this slab a magnet, so for states with a moment it ran without spin, and rev-vdW-DF2's change with spin was added. ", "network": "The steps were listed by rule: the loss of each ligand, the scissions of small fragments, chosen transfers of H and of ligands, and the ways to volatile products. A step outside that list may be faster. A metal complex or silane that any of our cycles doses is taken only in the pose in which it lands, even where a step makes it on the face. Some have a form that is lower by 0.2 to about 2 eV, so such a step can be far too slow. A larger ligand breaks down only by the one or two routes that a rough search with the learned potential PET-MAD found easiest, and takes H in one order. That choice matters: for one Ru precursor, adding other cycles' carbon fragments cut the growth 7 to 600 times, and the precursor's own deposition thousands of times. The co-reactant by itself runs on all this cycle's steps, which depend on the precursor's ligands, so its own deposit, and whether growth counts as self-limited, can differ greatly between cycles on one face.", "rates": "Harmonic transition-state theory, on the adsorbates' own modes less a saddle's lowest, with those under 50 cm⁻¹ raised to that, and ideal gases with their full entropy. There's no tunnelling, and equivalent paths count once. Diffusion and a molecule's landing in its adsorbed state are assumed to have no barrier. An atom joins or leaves a solid, with no barrier, as a bare adatom. On a flat face a lone one usually lies well above the solid, so the last ligand may leave more easily at a real step or island. A metal atom can also do so with one of the face's O, as at a kink, and in a further run with one halogen. Either can give etching, which may or may not be real. Where DFT's layers of a compound film's own elements, or of Al or Zn, gather into islands, atoms also pass straight between those and the solids, which can speed etching as well as growth, though a step's values are a lone adatom's. Other atoms first have to leave theirs.", "simulation": "Our own mean-field rate equations, with 15 sites a nm² and nothing fitted to measurements, ran from the clean face for up to 100 cycles. Residues can go on building up for thousands, so even a growth that isn't marked as still changing may later fall, or stop. By-products never return, one with a metal, Si or B but no C or H leaves no faster than its vapour pressure in that functional allows (where it isn't also a reactant, and the calculated solids and 100 Pa of O2 can make it up; RPBE's is often many powers of ten above the others', and can give false etching), and the face keeps its structure. In a cycle, residues stay on top and block the face, and a solid that their chemical potentials favour is only noted. The precursor was also run by itself, on the steps that all its cycles on this face share, and once more with its metal's carbides, nitrides, oxides and phosphides free to grow and one atomic layer of the film within reach. Any carbon of its own can also become graphite, with no barrier, in a third such run, and in no other. In those three its own O, and its N except on a nitride, are crowded as its other fragments are. No other solid has a surface of its own, so the model can miss the growth of an oxide that ends a real window. The cycles ended sooner only where they repeated exactly, or were very slow to integrate. Any others are marked as still changing if their deposit varied by over 5% plus 0.005 atoms a nm² in the last 30, unless they swing. A swing's mean can depend on the time steps. Bare foreign adatoms that are under 1e-20 a site name no solid, unless the face also holds islands of them, or bare carbon chains.", "crowding": "A fragment's binding weakens as in DFT's layers of it, or of one with the same two or more atoms other than H, and steeply beyond the densest, which a small cell can make too sharp for a large ligand. Any other, and NH3, is raised by the layer's spreading pressure times its van der Waals footprint, and if it's volatile by at most its binding. Any attraction in DFT's layers is left out, unless single atoms gather into islands. A gas with a calculated vapour pressure counts as volatile above 1e-4 Pa, a sharp switch that can itself start or stop the growth. Only this cycle's own layers lend their curves, so another cycle on this face may crowd the same fragment differently. A molecule that may lie on top of the layer takes almost no room, so one that evaporates slowly can pile up past a layer. A metal complex's saddle is raised as its reactants are, and any other by the mean of its two sides. There are no hydrogen bonds between unlike species, so NH3 and H2O are hindered too much. In 5678 of our rev-vdW-DF2 calculations of a fragment or a saddle in a layer of another, made after this rule was chosen, the mean rise was 0.52 eV, and 0.80 eV by this rule, whose mean error was 0.50 eV (77% of the rises' mean size). 40% of those layers were of O, CO, Cl or F, and 75% on pure metals. A full layer can jam, since a step's products need their whole size in it, which can give a false lack of growth. Growth can be very sensitive to those sizes: making one residue 7% smaller cut one cycle's a hundredfold, and giving fragments that differ only in H their own sizes, in place of one, moved some onsets by over 200 K, in several functionals alike. The model also assumes that H crowds only H, that bare metal atoms crowd only each other, that a co-reactant's own O, N, halogen, Si, B, Al or Zn species crowd only each other (but for O beside a halide or oxide precursor), and that all the rest crowd each other. In DFT's layers those groups do crowd each other. The assumption stands in for a real layer's defects and for reactions on top of it, so the groups' amounts can add up to more than a real face holds. One further run has a single group. Where a layer was calculated in two cells, and its lone fragment binds more strongly in the wider one than in the narrower, that gain is left out, as is any smaller repulsion."}, "checks_against_measurements": ["This model missed our pass mark against published processes (70% of each outcome right, and temperatures within 50 K, better than guessing their median and 75% in order). So did an earlier version, whose cases guided its changes. It ran at its own doses, on flat faces, and is fitted to no case, but wasn't built blind to any. Growth counted, self-limited or not, at any temperature that the paper tried, unless one foreign solid stayed favoured. The figures are rev-vdW-DF2's. Its new cases are too few for a pass. Of 6 processes that grew the metal, it grew it in 3, but all of those are just old cases with one more dose. In 6 that grew an oxide or a nitride, it grew no metal, but nothing else either. For 7 precursors, its temperatures of decomposition were a mean 219 K from the published ones (42% of the absolute temperature; +162 K with its sign), or 120 K (23%; +40 K) if their carbon can become graphite, against 85 K for guessing their median. Many of the published ones are only upper bounds, and one is disputed. On the old cases, which are no test of the changes, it grew the metal in 19 of the 24 that did (RPBE in 4, and rev-vdW-DF2 in 2 if every adsorbate crowds every other), and wrongly in 3 of the 11 that didn't. It was off by 78 K (16%; +58 K) in 18 lowest reported temperatures of growth, against 47 K for guessing, and by 267 K (50%; +255 K) in 8 of decomposition, or 126 K (24%; +37 K) with graphite, against 86 K. Temperatures outside 50 to 650 °C count as those ends, and without graphite 9 of the 15 precursors didn't decompose below 650 °C. Most of the processes that grew the metal burn the ligands of Ru, Rh or Ir, and none confirms the model's growth from a chloride, or of a silicide or an aluminide.", "Against the tabulated enthalpies of 26 whole reactions of 12 precursors (halides, carbonyls and RuO₄), for each molecule of precursor, the mean absolute error was 1.57 eV (47% of the mean size) in rev-vdW-DF2, 1.59 (47%) in r²SCAN+rVV10, 1.94 (57%) in optB88-vdW and 1.76 (52%) in RPBE. Every one was too far uphill in every method, so the methods' spread doesn't show this error. VASP repeated three of them in all but RPBE, and was a further 0.05 to 0.36 eV uphill (2% to 13% of the error). In rev-vdW-DF2, 93 differences between them of over 0.3 eV (5.1 on average) were 15% off, and 95% had the right sign. So rev-vdW-DF2 missed our pass mark (0.5 eV and 15%). For 3 that burn two precursors' ligands, the mean absolute error was 5.53 eV (8.9% of the mean size) in rev-vdW-DF2, 4.46 (7.1%) in r²SCAN+rVV10, 5.67 (9.1%) in optB88-vdW and 4.88 (7.8%) in RPBE. So rev-vdW-DF2 missed our pass mark (the same).", "Against 15 barriers of small molecules on Ru, Rh, Ir and NiAl, derived from measurements (three are those of functionals that match molecular beams, one of them RPBE), the mean absolute error was 0.41 eV (46% of the mean size) in rev-vdW-DF2, 0.50 (55%) in r²SCAN+rVV10, 0.35 (39%) in optB88-vdW and 0.16 (18%) in RPBE. On average rev-vdW-DF2 put the 7 from the gas 0.56 eV (77%) too low, the 5 splittings on the surface 0.29 eV (31%) too low and the 3 recombinations 0.28 eV (22%) too high. In rev-vdW-DF2, 29 differences between them of over 0.2 eV (0.87 on average) were 58% off, and 86% had the right sign. So rev-vdW-DF2 missed our pass mark (0.2 eV and 25%, with differences under 50% off and 85% right in sign). RPBE met it. Trends between faces are barely tested. No measured case had a halogen, a precursor or a large ligand, or was on Mo or a silicide.", "Against 9 binding energies of H, O and small molecules on Ru, Rh and Ir, derived from measurements, the mean absolute error was 0.33 eV (29% of the mean size) in rev-vdW-DF2, 0.49 (43%) in r²SCAN+rVV10, 0.33 (29%) in optB88-vdW and 0.29 (25%) in RPBE. In rev-vdW-DF2, all of them were too strong. RPBE's error is mostly that of NH₃ and two alkanes, which it binds too weakly or not at all. In rev-vdW-DF2, 7 differences between them of over 0.2 eV (0.61 on average) were 25% off, and 100% had the right sign. So rev-vdW-DF2 missed our pass mark (0.2 eV and 25%, with differences under 50% off and 85% right in sign). Trends between faces are barely tested. No measured case had a halogen, a precursor or a large ligand, or was on Mo or a compound."], "this_network": {"fragments": 59, "steps": {"with a saddle": 83, "with no saddle on their lowest proposed path": 1, "with an estimated top": 3}, "layers": 13}, "how_steps_are_given": "Each functional's list is the reaction energy and the barrier (electronic, in eV), and log10 of the rate constant per second at 200, 300 and 400 °C. All are for the bare face, and count from reactants that lie apart, so crowding changes them. A rate is the constant times each reactant's coverage, and a landing's is for one site at its dose's pressure. The bonds and the prefactor are rev-vdW-DF2's, and the prefactor goes with the electronic barrier at 300 °C. The lists of fastest steps rank only scissions, chosen transfers and desorption, and not additions or most other reverse steps, which may be faster.", "cycle": {"simulation": "rev-vdW-DF2's at 400 °C", "outcome": "the cycles deposit an excess of the co-reactant's metal, with solid C favoured; the co-reactant by itself, from the clean face, goes on depositing its own metal", "route": "A closed route for one unit of film, which doesn't run at any useful rate. It's pieced together from the commonest steps in any of that simulation's cycles, with a preference for taking up a co-reactant and for ordinary by-products.", "net": {"reaction": "Rh(acac)3(g) + 3/2 Al(CH3)3(g) → Rh(s) + 3/2 Al(acac)(CH3)2(g) + 3/2 Hacac(g) + 3/4 C2H4(g)", "electronic energy, and free energy at 200, 300 and 400 °C with each gas at 1 bar, in eV": {"rev-vdW-DF2": [-3.01, -3.97, -4.16, -4.34], "r²SCAN+rVV10": [-2.85, -3.82, -4.0, -4.19], "optB88-vdW": [-2.83, -3.79, -3.98, -4.16], "RPBE": [-3.13, -4.09, -4.28, -4.47]}, "agreement": "The functionals agree on the sign at 300 °C, where they differ by up to 0.30 eV, or 7% of its mean size.", "by_other_methods": {"about": "Enthalpy at 298 K, partly from measurement. The gases and the solid's free atoms are in each method, in Gaussians, with rev-vdW-DF2's vibrations. The atoms condense by their elements' measured enthalpies of sublimation (CRC Handbook, 2000), and a compound forms from its elements in rev-vdW-DF2. It has no spin–orbit coupling, whose lowering of a heavy atom would put deposition further downhill. No rate or simulation uses it. Against the tabulated enthalpies of 12 reductions of gaseous halides and oxides by H₂, the mean absolute error was 0.46 eV (20% of the mean size) in ωB97M-V, 0.55 (23%) in ωB97M(2) and 0.35 (15%) in CCSD(T). So ωB97M-V missed our pass mark (0.5 eV and 15%). On the 26 reactions by which the slabs' methods were checked, the mean absolute error was 0.72 eV (21% of the mean size) in ωB97M-V, 0.85 (25%) in ωB97M(2) and 0.32 (9.4%) in CCSD(T). On the 3 that burn ligands, the mean absolute error was 1.68 eV (2.7% of the mean size) in ωB97M-V, 1.68 (2.7%) in ωB97M(2) and 0.32 (2.1%) in CCSD(T) (on the 1 that gave a value). No scored case had Rh or Ir.", "enthalpy_at_25_°C_eV": {"ωB97M-V": -3.64, "ωB97M(2)": -3.07}}}, "doses": [{"dose": "Rh(acac)3", "sum": "Rh(acac)3(g) + 7/2 Al(CH3)* → Rh(s) + 3/2 Al(acac)(CH3)2(g) + 2 Al* + 3/2 Hacac(g) + 1/4 C2*", "steps": [{"step": "Rh(acac)3(g) → Rh(acac)3*", "rev-vdW-DF2": [-2.44, 0.0, 3.6, 3.6, 3.5], "r²SCAN+rVV10": [-3.27, 0.0, 3.6, 3.6, 3.5], "optB88-vdW": [-2.52, 0.0, 3.6, 3.6, 3.5], "RPBE": [1.55, 1.55, -21.9, -19.1, -17.1]}, {"step": "Rh(acac)3* → Rh(acac)2* + acac*", "note": "Its top isn't a converged saddle, but is held where a learned potential's was.", "rev-vdW-DF2": [-1.3, 0.82, 5.0, 6.5, 7.5], "r²SCAN+rVV10": [-1.54, 0.94, 3.7, 5.4, 6.6], "optB88-vdW": [-1.12, 0.77, 5.5, 6.9, 7.9], "RPBE": [-0.33, 0.83, 4.8, 6.4, 7.4], "log10_prefactor": 13.7}, {"step": "Rh(acac)2* → Rh(CH3C(O)CHC(CH2)O)(acac)* + H*", "times": "1/2", "rev-vdW-DF2": [-0.42, 0.42, 10.5, 11.1, 11.5], "r²SCAN+rVV10": [-0.53, 0.39, 10.7, 11.3, 11.7], "optB88-vdW": [-0.36, 0.47, 9.9, 10.6, 11.1], "RPBE": [-0.28, 0.41, 10.6, 11.2, 11.6], "bonds_at_the_saddle": "C–H 1.41 Å", "log10_prefactor": 14.8}, {"step": "Rh(CH3C(O)CHC(CH2)O)(acac)* → Rh(acac)* + CH3C(O)CHC(CH2)O*", "times": "1/2", "note": "Its top is the highest of several saddles.", "rev-vdW-DF2": [0.93, 1.29, 0.2, 2.7, 4.3], "r²SCAN+rVV10": [1.1, 1.36, -0.5, 2.1, 3.8], "optB88-vdW": [0.89, 1.26, 0.6, 2.9, 4.6], "RPBE": [0.27, 1.07, 2.7, 4.7, 6.0], "bonds_at_the_saddle": "Rh–O 2.47 Å", "log10_prefactor": 14.0}, {"step": "Al(CH3)* → Al* + CH3*", "times": "2", "rev-vdW-DF2": [0.56, 0.97, 1.8, 3.5, 4.7], "r²SCAN+rVV10": [0.52, 0.98, 1.7, 3.4, 4.6], "optB88-vdW": [0.7, 1.03, 1.1, 3.0, 4.3], "RPBE": [1.11, 1.38, -2.6, -0.1, 1.6], "bonds_at_the_saddle": "Al–C 2.65 Å", "log10_prefactor": 12.0}, {"step": "Al(CH3)* + CH3* → Al(CH3)2*", "times": "3/2", "note": "Its lowest proposed path had no saddle. Any further barrier is the height of a pose on that path over the lowest one.", "rev-vdW-DF2": [0.23, 0.24, 10.2, 10.8, 11.3], "r²SCAN+rVV10": [0.25, 0.26, 9.9, 10.6, 11.1], "optB88-vdW": [0.13, 0.14, 11.3, 11.7, 12.0], "RPBE": [0.08, 0.1, 11.6, 12.0, 12.3], "log10_prefactor": 12.9}, {"step": "CH3* → CH2* + H*", "times": "1/2", "rev-vdW-DF2": [-0.18, 0.41, 9.6, 10.2, 10.6], "r²SCAN+rVV10": [-0.23, 0.41, 9.6, 10.2, 10.6], "optB88-vdW": [-0.12, 0.46, 9.1, 9.7, 10.2], "RPBE": [-0.14, 0.44, 9.2, 9.9, 10.4], "bonds_at_the_saddle": "C–H 1.58 Å", "log10_prefactor": 13.8}, {"step": "CH2* → CH* + H*", "times": "1/2", "rev-vdW-DF2": [-0.59, 0.05, 12.9, 13.0, 13.0], "r²SCAN+rVV10": [-0.65, 0.04, 13.0, 13.1, 13.1], "optB88-vdW": [-0.56, 0.08, 12.6, 12.7, 12.7], "RPBE": [-0.55, 0.07, 12.7, 12.8, 12.8], "bonds_at_the_saddle": "C–H 1.44 Å", "log10_prefactor": 13.4}, {"step": "2 CH* → C2H2*", "times": "1/4", "rev-vdW-DF2": [0.46, 1.14, 0.6, 2.8, 4.3], "r²SCAN+rVV10": [0.57, 1.21, -0.1, 2.1, 3.7], "optB88-vdW": [0.4, 1.13, 0.7, 2.9, 4.4], "RPBE": [0.4, 1.13, 0.8, 2.9, 4.4], "bonds_at_the_saddle": "C–C 2.31 Å", "log10_prefactor": 12.8}, {"step": "C2H2* → CHC* + H*", "times": "1/4", "rev-vdW-DF2": [0.27, 0.97, 4.6, 6.2, 7.3], "r²SCAN+rVV10": [0.17, 0.93, 5.1, 6.6, 7.7], "optB88-vdW": [0.4, 1.09, 3.3, 5.1, 6.4], "RPBE": [0.39, 1.09, 3.3, 5.1, 6.4], "bonds_at_the_saddle": "C–H 1.61 Å", "log10_prefactor": 14.7}, {"step": "CHC* → C2* + H*", "times": "1/4", "rev-vdW-DF2": [0.56, 1.32, 0.6, 2.9, 4.5], "r²SCAN+rVV10": [0.49, 1.31, 0.7, 2.9, 4.5], "optB88-vdW": [0.6, 1.36, 0.2, 2.6, 4.2], "RPBE": [0.59, 1.35, 0.3, 2.6, 4.2], "bonds_at_the_saddle": "C–H 1.63 Å", "log10_prefactor": 14.5}, {"step": "Rh(acac)2* + H* → Rh(acac)* + Hacac*", "times": "1/2", "note": "Its top isn't a converged saddle, but is held where a learned potential's was.", "rev-vdW-DF2": [0.91, 1.64, -3.4, -0.1, 2.3], "r²SCAN+rVV10": [1.15, 1.96, -6.8, -2.9, -0.1], "optB88-vdW": [0.89, 1.56, -2.6, 0.6, 2.8], "RPBE": [0.31, 1.09, 2.4, 4.7, 6.4], "log10_prefactor": 14.3}, {"step": "Rh(acac)* + H* → Rh* + Hacac*", "note": "Its top is the highest of several saddles.", "rev-vdW-DF2": [0.25, 1.12, 1.5, 3.5, 4.9], "r²SCAN+rVV10": [0.26, 1.26, 0.0, 2.3, 3.8], "optB88-vdW": [0.34, 1.16, 1.1, 3.1, 4.6], "RPBE": [0.57, 1.36, -1.1, 1.3, 3.0], "bonds_at_the_saddle": "Rh–O 2.03 Å, O–H 1.41 Å", "log10_prefactor": 13.3}, {"step": "Hacac* → Hacac(g)", "times": "3/2", "rev-vdW-DF2": [1.58, 1.58, 3.0, 5.9, 7.9], "r²SCAN+rVV10": [2.06, 2.06, -2.1, 1.7, 4.3], "optB88-vdW": [1.57, 1.57, 3.2, 6.0, 8.0], "RPBE": [-0.33, 0.0, 13.0, 13.1, 13.1], "log10_prefactor": 19.8}, {"step": "CH3C(O)CHC(CH2)O* + H* → acac*", "times": "1/2", "rev-vdW-DF2": [0.29, 0.68, 6.0, 7.3, 8.2], "r²SCAN+rVV10": [0.41, 0.73, 5.4, 6.8, 7.8], "optB88-vdW": [0.25, 0.71, 5.7, 7.0, 8.0], "RPBE": [0.26, 0.69, 5.9, 7.2, 8.1], "bonds_at_the_saddle": "C–H 1.42 Å", "log10_prefactor": 13.3}, {"step": "Al(CH3)2* + acac* → Al(acac)(CH3)2*", "times": "3/2", "rev-vdW-DF2": [-0.85, 0.25, 10.2, 10.7, 11.1], "r²SCAN+rVV10": [-0.92, 0.28, 9.9, 10.4, 10.8], "optB88-vdW": [-0.86, 0.2, 10.8, 11.1, 11.4], "RPBE": [-0.56, 0.28, 9.9, 10.4, 10.8], "bonds_at_the_saddle": "Al–O 2.63 Å", "log10_prefactor": 12.9}, {"step": "Al(acac)(CH3)2* → Al(acac)(CH3)2(g)", "times": "3/2", "rev-vdW-DF2": [2.18, 2.18, -2.6, 1.5, 4.4], "r²SCAN+rVV10": [2.8, 2.8, -9.1, -3.9, -0.2], "optB88-vdW": [2.07, 2.07, -1.3, 2.5, 5.2], "RPBE": [-0.54, 0.0, 13.0, 13.1, 13.1], "log10_prefactor": 20.7}, {"step": "Rh* → Rh(s)", "reaction_energy_eV": {"rev-vdW-DF2": -1.55, "r²SCAN+rVV10": -1.62, "optB88-vdW": -1.47, "RPBE": -1.36}}]}, {"dose": "Al(CH3)3", "sum": "3/2 Al(CH3)3(g) + 2 Al* + 1/4 C2* → 7/2 Al(CH3)* + 3/4 C2H4(g)", "steps": [{"step": "Al(CH3)3(g) → Al(CH3)3*", "times": "3/2", "rev-vdW-DF2": [-2.23, 0.0, 5.0, 4.9, 4.9], "r²SCAN+rVV10": [-2.65, 0.0, 5.0, 4.9, 4.9], "optB88-vdW": [-2.16, 0.0, 5.0, 4.9, 4.9], "RPBE": [-0.86, 0.0, 5.0, 4.9, 4.9]}, {"step": "Al(CH3)3* → Al(CH3)2* + CH3*", "times": "3/2", "rev-vdW-DF2": [-0.24, 0.0, 12.2, 12.2, 12.2], "r²SCAN+rVV10": [-0.24, 0.01, 12.2, 12.2, 12.2], "optB88-vdW": [-0.15, 0.01, 12.2, 12.2, 12.2], "RPBE": [-0.15, 0.02, 12.1, 12.1, 12.1], "bonds_at_the_saddle": "Al–C 2.46 Å", "log10_prefactor": 12.3}, {"step": "Al(CH3)2* → Al(CH3)* + CH3*", "times": "3/2", "note": "Its lowest proposed path had no saddle. Any further barrier is the height of a pose on that path over the lowest one.", "rev-vdW-DF2": [-0.23, 0.0, 12.9, 13.0, 13.0], "r²SCAN+rVV10": [-0.25, 0.01, 12.9, 13.0, 13.0], "optB88-vdW": [-0.13, 0.01, 12.9, 13.0, 13.0], "RPBE": [-0.08, 0.02, 12.7, 12.8, 12.9], "log10_prefactor": 13.0}, {"step": "Al* + CH3* → Al(CH3)*", "times": "2", "rev-vdW-DF2": [-0.56, 0.4, 8.4, 9.2, 9.8], "r²SCAN+rVV10": [-0.52, 0.45, 7.8, 8.8, 9.4], "optB88-vdW": [-0.7, 0.33, 9.2, 9.9, 10.3], "RPBE": [-1.11, 0.26, 9.9, 10.4, 10.8], "bonds_at_the_saddle": "Al–C 2.65 Å", "log10_prefactor": 12.8}, {"step": "CH3* → CH2* + H*", "values": "as above"}, {"step": "CH2* → CH* + H*", "values": "as above"}, {"step": "C2* + H* → CHC*", "times": "1/4", "rev-vdW-DF2": [-0.56, 0.76, 5.5, 6.9, 7.9], "r²SCAN+rVV10": [-0.49, 0.82, 4.8, 6.4, 7.4], "optB88-vdW": [-0.6, 0.76, 5.5, 6.9, 7.9], "RPBE": [-0.59, 0.76, 5.5, 6.9, 7.9], "bonds_at_the_saddle": "C–H 1.63 Å", "log10_prefactor": 13.6}, {"step": "CHC* + H* → C2H2*", "times": "1/4", "rev-vdW-DF2": [-0.27, 0.7, 6.0, 7.3, 8.3], "r²SCAN+rVV10": [-0.17, 0.75, 5.4, 6.8, 7.8], "optB88-vdW": [-0.4, 0.7, 6.0, 7.3, 8.3], "RPBE": [-0.39, 0.7, 6.0, 7.3, 8.2], "bonds_at_the_saddle": "C–H 1.61 Å", "log10_prefactor": 13.5}, {"step": "2 CH* → C2H2*", "times": "1/2", "values": "as above"}, {"step": "C2H2* + H* → CH2CH*", "times": "3/4", "rev-vdW-DF2": [0.42, 0.63, 6.1, 7.3, 8.2], "r²SCAN+rVV10": [0.46, 0.67, 5.7, 7.0, 7.9], "optB88-vdW": [0.37, 0.64, 6.0, 7.3, 8.1], "RPBE": [0.35, 0.62, 6.2, 7.4, 8.3], "bonds_at_the_saddle": "C–H 1.50 Å", "log10_prefactor": 12.9}, {"step": "CH2CH* + H* → C2H4*", "times": "3/4", "rev-vdW-DF2": [0.07, 0.52, 7.1, 8.2, 8.9], "r²SCAN+rVV10": [0.17, 0.62, 6.1, 7.3, 8.2], "optB88-vdW": [-0.08, 0.48, 7.6, 8.6, 9.3], "RPBE": [-0.13, 0.49, 7.5, 8.5, 9.2], "bonds_at_the_saddle": "C–H 1.61 Å", "log10_prefactor": 12.8}, {"step": "C2H4* → C2H4(g)", "times": "3/4", "rev-vdW-DF2": [1.26, 1.26, 3.3, 5.4, 6.9], "r²SCAN+rVV10": [1.49, 1.49, 0.7, 3.3, 5.1], "optB88-vdW": [1.23, 1.23, 3.6, 5.7, 7.2], "RPBE": [0.51, 0.51, 11.2, 12.0, 12.5], "log10_prefactor": 16.5}]}]}, "competing_reactions": {"fastest_steps_of_each_reactant_and_ligand": {"Rh(acac)3*": [{"step": "Rh(acac)3* → Rh(CH3C(O)CHC(CH2)O)(acac)2* + H*", "rev-vdW-DF2": [-1.2, 0.39, 10.1, 10.6, 10.9], "r²SCAN+rVV10": [-1.55, 0.33, 10.7, 11.1, 11.4], "optB88-vdW": [-1.04, 0.5, 8.9, 9.6, 10.1], "RPBE": [0.23, 0.5, 8.9, 9.6, 10.1], "bonds_at_the_saddle": "C–H 1.39 Å", "log10_prefactor": 14.0}, {"step": "Rh(acac)3* → Rh(acac)2* + acac*", "values": "as above"}, {"step": "Rh(acac)3* → Rh(acac)3(g)", "rev-vdW-DF2": [2.44, 2.44, -4.0, 0.6, 3.9], "r²SCAN+rVV10": [3.27, 3.27, -12.9, -6.7, -2.4], "optB88-vdW": [2.52, 2.52, -4.8, 0.0, 3.3], "RPBE": [-1.55, 0.0, 13.0, 13.1, 13.1], "log10_prefactor": 22.1}], "Al(CH3)3*": [{"step": "Al(CH3)3* → Al(CH3)2* + CH3*", "values": "as above"}, {"step": "Al(CH3)3* → Al(CH3)3(g)", "rev-vdW-DF2": [2.23, 2.23, -5.2, -1.2, 1.6], "r²SCAN+rVV10": [2.65, 2.65, -9.7, -4.9, -1.6], "optB88-vdW": [2.16, 2.16, -4.5, -0.6, 2.1], "RPBE": [0.86, 0.86, 9.3, 10.8, 11.8], "log10_prefactor": 18.4}], "acac*": [{"step": "acac* → CH3C(O)CHC(CH2)O* + H*", "rev-vdW-DF2": [-0.29, 0.39, 10.5, 11.1, 11.4], "r²SCAN+rVV10": [-0.41, 0.32, 11.2, 11.6, 11.9], "optB88-vdW": [-0.25, 0.46, 9.8, 10.4, 10.9], "RPBE": [-0.26, 0.43, 10.1, 10.7, 11.2], "bonds_at_the_saddle": "C–H 1.42 Å", "log10_prefactor": 14.5}], "CH3*": [{"step": "CH3* → CH2* + H*", "values": "as above"}, {"step": "CH3* → CH3(g)", "rev-vdW-DF2": [2.13, 2.13, -5.7, -1.8, 0.8], "r²SCAN+rVV10": [2.13, 2.13, -5.7, -1.8, 0.8], "optB88-vdW": [1.99, 1.99, -4.2, -0.6, 1.9], "RPBE": [1.41, 1.41, 2.0, 4.5, 6.2], "log10_prefactor": 16.9}]}, "the_precursor_alone": {"about": "One dose and purge of the precursor on the clean face at 400 °C, in rev-vdW-DF2's simulation.", "gases_given_off_less_taken_up_per_nm2": {"H2(g)": 6.1, "CO(g)": 3.5, "Rh(acac)3(g)": -0.58}, "left_on_each_nm2": {"C*": 4.0, "C2*": 0.59}, "one_of_its_routes": "Rh(acac)3(g) → Rh(s) + 6 CO(g) + 21/2 H2(g) + 9 C*", "steps": [{"step": "Rh(acac)3(g) → Rh(acac)3*", "values": "as above"}, {"step": "Rh(acac)3* → Rh(CH3C(O)CHC(CH2)O)(acac)2* + H*", "values": "as above"}, {"step": "Rh(CH3C(O)CHC(CH2)O)(acac)2* → Rh(acac)2* + CH3C(O)CHC(CH2)O*", "rev-vdW-DF2": [-0.39, 0.96, 4.5, 6.2, 7.5], "r²SCAN+rVV10": [-0.4, 1.09, 3.1, 5.1, 6.5], "optB88-vdW": [-0.33, 0.92, 5.0, 6.6, 7.8], "RPBE": [-0.82, 0.56, 8.7, 9.8, 10.5], "bonds_at_the_saddle": "Rh–O 2.72 Å", "log10_prefactor": 14.7}, {"step": "Rh(acac)2* → Rh(CH3C(O)CHC(CH2)O)(acac)* + H*", "values": "as above"}, {"step": "Rh(CH3C(O)CHC(CH2)O)(acac)* → Rh(acac)* + CH3C(O)CHC(CH2)O*", "values": "as above"}, {"step": "Rh(acac)* → Rh(CH3C(O)CHC(CH2)O)* + H*", "rev-vdW-DF2": [-0.53, 0.35, 9.9, 10.3, 10.6], "r²SCAN+rVV10": [-0.7, 0.29, 10.5, 10.8, 11.0], "optB88-vdW": [-0.42, 0.46, 8.8, 9.4, 9.8], "RPBE": [-0.15, 0.61, 7.1, 8.0, 8.7], "bonds_at_the_saddle": "C–H 1.40 Å", "log10_prefactor": 13.4}, {"step": "Rh(CH3C(O)CHC(CH2)O)* → Rh* + CH3C(O)CHC(CH2)O*", "rev-vdW-DF2": [0.39, 0.71, 5.3, 6.6, 7.6], "r²SCAN+rVV10": [0.37, 0.68, 5.6, 6.9, 7.8], "optB88-vdW": [0.41, 0.71, 5.3, 6.6, 7.6], "RPBE": [0.4, 0.77, 4.7, 6.2, 7.2], "bonds_at_the_saddle": "Rh–O 2.38 Å", "log10_prefactor": 12.9}, {"step": "CH3C(O)CHC(CH2)O* → CH2C(O)CHC(CH2)O* + H*", "times": "3", "rev-vdW-DF2": [-0.4, 0.26, 10.7, 10.9, 11.1], "r²SCAN+rVV10": [-0.52, 0.2, 11.3, 11.4, 11.6], "optB88-vdW": [-0.29, 0.39, 9.3, 9.8, 10.2], "RPBE": [-0.12, 0.52, 7.9, 8.7, 9.2], "bonds_at_the_saddle": "C–H 1.44 Å", "log10_prefactor": 13.2}, {"step": "CH2C(O)CHC(CH2)O* → CH2C(O)CHC(CH)O* + H*", "times": "3", "rev-vdW-DF2": [0.54, 1.13, 3.2, 5.1, 6.4], "r²SCAN+rVV10": [0.63, 1.24, 2.0, 4.1, 5.5], "optB88-vdW": [0.62, 1.2, 2.4, 4.4, 5.8], "RPBE": [0.38, 0.99, 4.7, 6.3, 7.4], "bonds_at_the_saddle": "C–H 1.58 Å", "log10_prefactor": 15.0}, {"step": "CH2C(O)CHC(CH)O* → CH2C(O)CHCO* + CH*", "times": "3", "rev-vdW-DF2": [-0.68, 0.52, 7.8, 8.7, 9.4], "r²SCAN+rVV10": [-0.86, 0.52, 7.8, 8.7, 9.4], "optB88-vdW": [-0.59, 0.6, 7.0, 8.1, 8.8], "RPBE": [-0.45, 0.65, 6.4, 7.6, 8.4], "bonds_at_the_saddle": "C–C 1.82 Å", "log10_prefactor": 13.3}, {"step": "CH2C(O)CHCO* → CH2C(CH)O* + CO*", "times": "3", "rev-vdW-DF2": [-0.26, 0.82, 5.4, 6.9, 7.9], "r²SCAN+rVV10": [-0.28, 0.91, 4.4, 6.1, 7.3], "optB88-vdW": [-0.23, 0.81, 5.5, 7.0, 8.0], "RPBE": [-0.44, 0.6, 7.7, 8.8, 9.6], "bonds_at_the_saddle": "C–C 1.83 Å", "log10_prefactor": 14.1}, {"step": "CH2C(CH)O* → CH2C(C)O* + H*", "times": "3", "rev-vdW-DF2": [-0.1, 0.45, 10.3, 10.9, 11.4], "r²SCAN+rVV10": [-0.17, 0.56, 9.1, 10.0, 10.6], "optB88-vdW": [-0.02, 0.47, 10.1, 10.8, 11.3], "RPBE": [-0.04, 0.23, 12.6, 12.9, 13.1], "bonds_at_the_saddle": "C–H 1.55 Å", "log10_prefactor": 14.9}, {"step": "CH2C(C)O* → CH2CO* + C*", "times": "3", "rev-vdW-DF2": [-0.29, 0.55, 8.4, 9.3, 10.0], "r²SCAN+rVV10": [-0.39, 0.65, 7.3, 8.5, 9.3], "optB88-vdW": [-0.27, 0.54, 8.5, 9.4, 10.1], "RPBE": [-0.27, 0.39, 10.1, 10.8, 11.2], "bonds_at_the_saddle": "C–C 1.99 Å", "log10_prefactor": 14.2}, {"step": "CH2CO* → CHCO* + H*", "times": "3", "rev-vdW-DF2": [-0.17, 0.5, 9.6, 10.3, 10.8], "r²SCAN+rVV10": [-0.14, 0.56, 8.9, 9.7, 10.3], "optB88-vdW": [-0.12, 0.55, 9.0, 9.8, 10.4], "RPBE": [-0.26, 0.4, 10.6, 11.2, 11.6], "bonds_at_the_saddle": "C–H 1.54 Å", "log10_prefactor": 14.7}, {"step": "CHCO* → CO* + CH*", "times": "3", "rev-vdW-DF2": [-1.19, 0.24, 11.0, 11.4, 11.7], "r²SCAN+rVV10": [-1.33, 0.2, 11.4, 11.8, 12.0], "optB88-vdW": [-1.13, 0.32, 10.1, 10.7, 11.0], "RPBE": [-1.11, 0.31, 10.2, 10.8, 11.1], "bonds_at_the_saddle": "C–C 1.59 Å", "log10_prefactor": 13.5}, {"step": "CO* → CO(g)", "times": "6", "rev-vdW-DF2": [2.1, 2.1, -5.7, -1.9, 0.7], "r²SCAN+rVV10": [2.3, 2.3, -7.8, -3.7, -0.8], "optB88-vdW": [2.0, 2.0, -4.6, -1.0, 1.5], "RPBE": [1.58, 1.58, -0.2, 2.7, 4.6], "log10_prefactor": 16.6}, {"step": "CH* → C* + H*", "times": "6", "rev-vdW-DF2": [0.28, 1.03, 3.5, 5.2, 6.4], "r²SCAN+rVV10": [0.17, 0.98, 3.9, 5.6, 6.8], "optB88-vdW": [0.35, 1.09, 2.8, 4.6, 5.9], "RPBE": [0.37, 1.1, 2.7, 4.5, 5.9], "bonds_at_the_saddle": "C–H 1.61 Å", "log10_prefactor": 14.2}, {"step": "2 H* → H2*, with no saddle by assumption", "times": "21/2", "note": "Many starts of H2* fell apart as they relaxed on the learned potential PET-MAD, so the simulation lets it split and rejoin with no saddle, beside any path that has one. DFT didn't test that.", "reaction_energy_eV": {"rev-vdW-DF2": 0.57, "r²SCAN+rVV10": 0.62, "optB88-vdW": 0.53, "RPBE": 0.53}}, {"step": "H2* → H2(g)", "times": "21/2", "rev-vdW-DF2": [0.47, 0.47, 9.4, 10.2, 10.7], "r²SCAN+rVV10": [0.65, 0.65, 7.4, 8.6, 9.3], "optB88-vdW": [0.39, 0.39, 10.3, 10.9, 11.3], "RPBE": [0.22, 0.22, 12.0, 12.3, 12.6], "log10_prefactor": 14.3}, {"step": "Rh* → Rh(s)", "values": "as above"}]}, "by_thermodynamics": {"about": "Each reactant's most favourable overall reaction by itself or with the film, whatever its rate, among the calculated solids and this network's gases, by rev-vdW-DF2's free energy at 300 °C.", "Rh(acac)3": {"reaction": "Rh(acac)3(g) → Rh(s) + 27/4 C(s) + 3 CO2(g) + 21/4 CH4(g)", "electronic energy, and free energy at 200, 300 and 400 °C with each gas at 1 bar, in eV": {"rev-vdW-DF2": [-4.12, -9.22, -10.18, -11.11], "r²SCAN+rVV10": [-3.84, -8.94, -9.89, -10.83], "optB88-vdW": [-4.01, -9.11, -10.07, -11.0], "RPBE": [-4.95, -10.05, -11.01, -11.94]}, "agreement": "The functionals agree on the sign at 300 °C, where they differ by up to 1.12 eV, or 11% of its mean size."}, "Al(CH3)3": {"reaction": "Rh(s) + Al(CH3)3(g) → RhAl(s) + 3/4 C(s) + 9/4 CH4(g)", "electronic energy, and free energy at 200, 300 and 400 °C with each gas at 1 bar, in eV": {"rev-vdW-DF2": [-3.41, -3.72, -3.79, -3.85], "r²SCAN+rVV10": [-3.62, -3.93, -4.0, -4.06], "optB88-vdW": [-3.25, -3.56, -3.63, -3.69], "RPBE": [-3.27, -3.58, -3.65, -3.71]}, "agreement": "The functionals agree on the sign at 300 °C, where they differ by up to 0.37 eV, or 10% of its mean size."}}, "decomposition_in_the_gas": {"method": "Single points in Gaussian bases in our DFT code, on PBE0-D3(BJ) structures, for the single steps that a search with the learned potential OrbMol-v2 found likeliest. Saddles have transition-state theory's rates, and bonds that break without one a ceiling, from rejoining at every collision. The rates are for 10 Pa of the vapour in 100 Pa of N2, and are forward ones alone, so less is lost where the products rejoin. Surfaces, chains and routes of several steps aren't counted, and can be far faster. Against 5 measured rates of silanes' and aluminium alkyls' eliminations at high pressure, the rates were off by a mean factor of 18.1 in ωB97M-V, 19.8 in PBE0-D3(BJ) and 86.0 in r²SCAN-D4. As free-energy barriers, in ωB97M-V, 8 differences between them of over 0.2 eV (0.68 on average) were 29% off, and 100% had the right sign. So ωB97M-V missed our pass mark (tenfold, with differences under 50% off and 85% right in sign). No transition metal's rate was checked, nor the slowing at low pressure. These rates aren't in the simulation.", "Rh(acac)3": {"fastest_at_400_°C": "Rh(acac)3 → Rh(acac)2 + acac", "log10 of a ceiling on the calculated channels' forward rate per second at 200, 300 and 400 °C": {"ωB97M-V": [-8.3, -3.0, 0.8], "PBE0-D3(BJ)": [-8.3, -2.9, 0.8], "r²SCAN-D4": [-11.1, -5.8, -1.7], "ωB97M(2)": [-11.8, -5.9, -1.7]}}, "Al(CH3)3": {"fastest_at_400_°C": "Al(CH3)3 → Al(CH3)2 + CH3", "log10 of a ceiling on the calculated channels' forward rate per second at 200, 300 and 400 °C": {"ωB97M-V": [-21.6, -14.8, -9.9], "PBE0-D3(BJ)": [-18.9, -12.6, -8.1], "r²SCAN-D4": [-17.6, -11.4, -7.1], "ωB97M(2)": [-21.1, -14.3, -9.6], "CCSD(T)": [-20.3, -13.7, -9.0]}}}}, "simulated_growth": {"about": "Simulated every 25 °C. Growth is the metal's atoms a nm² in the last cycle, and counts from 0.15. It's unlimited, as in chemical vapour deposition, if it's over 30 or if a dose of the precursor by itself still deposits over a quarter as much after 200 to 1,900 s of it, on the shared steps, which lack any traps or routes that this cycle's add. That deposit may then still be changing, by tenfold or more. What one reactant deposits otherwise is named at about that share, and etching is a net loss of the metal. Such rates assume an endless supply of gas. Self-limited growth needn't be saturated, since the cycle may clear the residues that stop a reactant by itself. A window is where growth is self-limited, the metal's share of the deposit is within 9 at.% of the film's, the precursor doesn't go on depositing with its residues, and no foreign solid is named. One is named only if it's favoured at the end of every dose (in unlimited growth, of the precursor's), among the elements and the incomplete set of compounds, nearly all binary, that were calculated. The face also has to hold over one atom a nm² of each of its foreign elements, even if only in whole ligands, so a solid may be favoured within a window too. Of several, the one that gains most for each of its atoms is named, though another may be more stable. All four functionals put every checked deposition from a halide, a carbonyl or RuO4 too far uphill, by about half of its enthalpy's mean size, so a lack of growth, or etching, may be false even where they agree.", "doubt": "The precursor's carbon has no sink in the model's main runs, so any that stays shuts the face, and limits the growth by assumption. A lack of deposition by the precursor alone, or a window's upper end, is therefore no sign that it's stable. In the other limit, if its carbon can also become graphite with no barrier, which may be too easy, the precursor alone first goes on depositing at 225 °C in rev-vdW-DF2. Only bare C atoms and chains become graphite, so any other fragments can jam the face, and delay that by over 100 K. Near or below the simulated amounts of CHC*, DFT's layers rebuild the face or react, so their saturation is unsure, and a real face may go on reacting.", "rev-vdW-DF2": {"outcomes": {"50 to 250 °C": "no growth of Rh, with solid C favoured", "275 to 300 °C": "no growth of Rh, with solid C favoured; the co-reactant by itself, from the clean face, goes on depositing its own metal", "325 to 650 °C": "the cycles deposit an excess of the co-reactant's metal, with solid C favoured; the co-reactant by itself, from the clean face, goes on depositing its own metal"}, "°C": [100, 150, 200, 250, 300, 350, 400], "Rh in a cycle": [0, 0, 0, 0, 0, 0, 0], "Al in a cycle": [0, 0, 0, 0.08, 0.75, 5.5, 32], "Rh from the precursor alone, with no sink for its carbon": [0, 0, 0, 0, 0, 0, 0], "Rh from the precursor alone, if its residues can form solids, and its carbon graphite, with no barrier": [0, 0, 0.063, 1.3, 15, 120, 770], "atoms from Al(CH3)3 alone, in one dose after a long exposure of the clean face": [0, 0, 0, 0.064, 0.73, 5.5, 32], "C left in broken ligands by its first dose": [8.2, 8.8, 8.0, 7.2, 6.6, 5.9, 5.2], "at_300_°C_where_the_cycles_give_no_growth": {"left_on_each_nm2": {"Al*": 16, "Al(CH3)*": 8.5, "C2*": 3.0, "CHC*": 2.3}}}, "r²SCAN+rVV10": {"outcomes": {"50 to 275 °C": "no growth of Rh, with solid C favoured", "300 °C": "no growth of Rh, with solid C favoured; the co-reactant by itself, from the clean face, goes on depositing its own metal", "325 to 475 °C": "the cycles deposit an excess of the co-reactant's metal, with solid C favoured; the co-reactant by itself, from the clean face, goes on depositing its own metal", "500 to 650 °C": "the cycles deposit an excess of the co-reactant's metal, with solid RhAl favoured; the co-reactant by itself, from the clean face, goes on depositing its own metal"}, "°C": [100, 150, 200, 250, 300, 350, 400], "Rh in a cycle": [0, 0, 0, 0, 0, 0, 0], "Al in a cycle": [0, 0, 0, 0.042, 0.52, 4.5, 29], "Rh from the precursor alone, with no sink for its carbon": [0, 0.0091, 0, 0, 0, 0, 0], "Rh from the precursor alone, if its residues can form solids, and its carbon graphite, with no barrier": [0, 0.02, 0.038, 0.66, 7.9, 73, 460], "atoms from Al(CH3)3 alone, in one dose after a long exposure of the clean face": [0, 0, 0, 0.036, 0.51, 4.5, 29], "C left in broken ligands by its first dose": [8.3, 8.5, 11, 7.8, 7.9, 7.7, 7.3], "at_300_°C_where_the_cycles_give_no_growth": {"left_on_each_nm2": {"Al*": 16, "Al(CH3)*": 8.9, "CHC*": 3.5, "C2*": 2.1}}}, "optB88-vdW": {"outcomes": {"50 to 275 °C": "no growth of Rh, with solid C favoured", "300 to 325 °C": "no growth of Rh, with solid C favoured; the co-reactant by itself, from the clean face, goes on depositing its own metal", "350 to 650 °C": "the cycles deposit an excess of the co-reactant's metal, with solid C favoured; the co-reactant by itself, from the clean face, goes on depositing its own metal"}, "°C": [100, 150, 200, 250, 300, 350, 400], "Rh in a cycle": [0, 0, 0, 0, 0, 0, 0], "Al in a cycle": [0, 0, 0, 0.022, 0.22, 1.5, 8.8], "Rh from the precursor alone, with no sink for its carbon": [0.005, 0, 0, 0, 0, 0, 0], "Rh from the precursor alone, if its residues can form solids, and its carbon graphite, with no barrier": [0.0052, 0.014, 0.28, 5.0, 55, 430, 2500], "atoms from Al(CH3)3 alone, in one dose after a long exposure of the clean face": [0, 0, 0, 0.017, 0.2, 1.5, 8.7], "C left in broken ligands by its first dose": [8.8, 9.8, 8.0, 7.5, 7.0, 6.2, 5.3], "at_325_°C_where_the_cycles_give_no_growth": {"left_on_each_nm2": {"Al*": 16, "Al(CH3)*": 8.5, "C2*": 4.5, "CHC*": 0.75}}}, "RPBE": {"outcomes": {"50 to 200 °C": "no growth of Rh, with solid C favoured", "225 to 350 °C": "no growth of Rh, with solid RhAl favoured", "375 to 425 °C": "no growth of Rh, with solid RhAl favoured; the co-reactant by itself, from the clean face, goes on depositing its own metal", "450 to 650 °C": "the cycles deposit an excess of the co-reactant's metal, with solid RhAl favoured; the co-reactant by itself, from the clean face, goes on depositing its own metal"}, "°C": [100, 150, 200, 250, 300, 350, 400], "Rh in a cycle": [0, 0, 0, 0, 0, 0, 0], "Al in a cycle": [0, 0, 0, 0, 0.01, 0.077, 0.33], "Rh from the precursor alone, with no sink for its carbon": [0, 0, 0, 0, 0, 0, 0], "Rh from the precursor alone, if its residues can form solids, and its carbon graphite, with no barrier": [0, 0, 0, 0, 0, 0, 0], "atoms from Al(CH3)3 alone, in one dose after a long exposure of the clean face": [0, 0, 0, 0, 0.0097, 0.062, 0.33], "C left in broken ligands by its first dose": [0, 0, 0, 0, 0, 0, 0], "at_400_°C_where_the_cycles_give_no_growth": {"left_on_each_nm2": {"Al*": 16, "Al(CH3)*": 7.0, "C*": 3.6, "C2*": 0.55}}}, "rev-vdW-DF2, if every adsorbate crowds every other": {"50 to 250 °C": "no growth of Rh, with solid C favoured", "275 to 650 °C": "no growth of Rh, with solid RhAl favoured"}}, "one_simulated_cycle": {"about": "Cycle 3 of rev-vdW-DF2's simulation at 400 °C, on each nm². Only the largest amounts are given.", "doses": [{"dose": "Rh(acac)3", "gases_given_off_less_taken_up": {"H2(g)": 0.09, "C2H2(g)": 0.02}, "left_after_its_purge": {"Al*": 16, "Al(CH3)*": 8.0, "C2*": 5.1, "C*": 0.91, "CHC*": 0.055}}, {"dose": "Al(CH3)3", "gases_given_off_less_taken_up": {"H2(g)": 95, "C2H2(g)": 47, "Al(CH3)3(g)": -32, "CH4(g)": 0.063}, "left_after_its_purge": {"Al*": 16, "Al(CH3)*": 8.0, "C2*": 5.0, "C*": 0.89, "CHC*": 0.14, "CH*": 0.056}}]}, "simulated_window_up_to_400_°C": {"rev-vdW-DF2": "none", "r²SCAN+rVV10": "none", "optB88-vdW": "none", "RPBE": "none", "agreement": "No functional has one.", "rev-vdW-DF2, if every adsorbate crowds every other": "none"}}